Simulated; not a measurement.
{"step": "Hf(NH3)Cl3* → Hf(NH3)Cl2* + Cl*", "face": "HfN(100)", "about": "Part of a network of reactions for the thermal atomic layer deposition of HfN on itself. The slab was cut from the crystal at rev-vdW-DF2's lattice (a = 4.529 Å), and is 6.9 Å thick, with its lowest 50% of atoms held and Hf and N outermost. In rev-vdW-DF2 it had the lowest surface energy of 6 endings with the film's own formula, of 6 low-index faces that aren't polar, each in its smallest cell. In rev-vdW-DF2's tests of this slab with Cl, CO and an adatom, a finer k-mesh than the energies' moved an energy of adsorption by up to 0.02 eV (1.1%), a wider cell (where the site was the same) by 0.01 eV (0.6%), and more held layers by 0.07 eV (3.0%), where the percentages are of those energies' mean size. Its low work function can bring the program's warning of density in the vacuum, but 7.5 Å more vacuum moved the energies of NH₃, NH₂ and Br by at most 0.001 eV (0.1% of their binding). Vibrations are taken on a rigid slab, so by the reduced mass the stretch of a bond to one of its N, other than H's, can be a quarter or more too low.", "method": "Plane-wave PAW DFT in our DFT code. rev-vdW-DF2 made the structures and vibrations, from starts that learned potentials proposed, and r²SCAN+rVV10, optB88-vdW and RPBE are single points on those structures. optB88-vdW is close kin to rev-vdW-DF2, so their agreement shows little, and RPBE has no dispersion, so it binds large fragments too weakly. A star marks what is adsorbed. Each fragment is alone in its cell on a clean face, where a film that grows is crowded and rough. Energies are electronic, with no zero-point energy unless they say so. The slab is Hf40N40, with its lowest 40 atoms held, in a cell of 1.03 nm² by 25 Å, with a dipole correction. Its k-mesh is 2×2 shifted for structures and 3×3 for energies, which are extrapolated from a Gaussian smearing of 0.2 eV. Each energy had a search for lower electronic states. rev-vdW-DF2's also tested for a magnet, and the other methods have spin only where it found one. Wavenumbers are with the slab held still, so by the reduced mass the stretch of a bond to one of its atoms is too low, by up to about half where that atom is much the lighter. Reactants and products are each at their lowest found, and apart, from runs that aren't among those timed here. Atoms count as bonded within 1.22 times the sum of their covalent radii plus 0.1 Å, and hollows of different stacking aren't told apart.", "search": "The learned potential PET-MAD began 18 scans and 40 guesses with the bonds half made, and refined the lowest, which it also tried at 24 other places. Another learned potential climbed from 32 copies of the lowest tops. DFT tried 1 of the lowest paths, and a lower one may exist. Moves between sites and conformers are taken to be faster than the step. One calculator jumped between all these structures, which is the likely cause of any warning on its trajectory's energy.", "known_errors": ["Against 15 barriers of small molecules on Ru, Rh, Ir and NiAl, derived from measurements (three are those of functionals that match molecular beams, one of them RPBE), the mean absolute error was 0.41 eV (46% of the mean size) in rev-vdW-DF2, 0.50 (55%) in r²SCAN+rVV10, 0.35 (39%) in optB88-vdW and 0.16 (18%) in RPBE. On average rev-vdW-DF2 put the 7 from the gas 0.56 eV (77%) too low, the 5 splittings on the surface 0.29 eV (31%) too low and the 3 recombinations 0.28 eV (22%) too high. In rev-vdW-DF2, 29 differences between them of over 0.2 eV (0.87 on average) were 58% off, and 86% had the right sign. So rev-vdW-DF2 missed our pass mark (0.2 eV and 25%, with differences under 50% off and 85% right in sign). RPBE met it. Trends between faces are barely tested. No measured case had a halogen, a precursor or a large ligand, or was on Mo or a silicide.", "In all 26 whole reactions that were checked against tabulated enthalpies (of metal halides, carbonyls and RuO₄), all four methods put the way from the gaseous precursor to the film too far uphill, by a mean 1.6 to 1.9 eV a molecule (47% to 57% of the mean size). Their spread doesn't show this error, and how it's shared among the steps is unknown.", "A random 162 steps were searched again on PET-MAD alone, about three times as hard and from another seed. In rev-vdW-DF2 its top was over 0.1 eV lower (about 14% of a typical barrier) in 24, and that much higher in 11. Only 10 of the lower ones were converged saddles that lead to the products, and those were at most 0.5 eV lower.", "As a test of the program alone, VASP made r²SCAN+rVV10 single points on the same structures for 1099 steps of smaller fragments without spin. Its barriers differed from our DFT code's by a mean 0.004 eV (0.6% of their mean size), and by at most 0.03."], "outcome": "The top is a saddle that was converged on DFT's forces, with a negative curvature along its mode. DFT relaxations from its two sides gave the structures before and after it. Those could stop at 0.05 eV/Å, so either may be a shelf and no true minimum.", "top_above_the_reactants_eV": {"rev-vdW-DF2": 0.41, "r²SCAN+rVV10": 0.39, "optB88-vdW": 0.37, "RPBE": 0.37, "range": "0.04 eV, 10% of their mean size (0.04 eV without RPBE)"}, "reaction_energy_eV": {"rev-vdW-DF2": 0.07, "r²SCAN+rVV10": -0.03, "optB88-vdW": 0.01, "RPBE": -0.17, "range": "0.24 eV, of values near zero (0.10 eV without RPBE)", "signs": "differ, but only by RPBE's"}, "rates": {"about": "By transition-state theory, at kT/h over the highest in free energy of the top and the two sides, with no tunnelling, diffusion or count of equivalent paths. Where two fragments meet, a constant is per site, and is to be multiplied by both coverages. The adsorbate's atoms vibrate harmonically on a rigid slab, with imaginary modes and those under 50 cm⁻¹ raised to that, which understates the entropy of what is loosely bound.", "°C": [200, 300, 400], "forward": {"rev-vdW-DF2_zero_point_change_to_the_top_eV": 0.01, "rev-vdW-DF2_prefactor_over_the_top_at_300_°C_per_s": "1.6e+12", "log10_rate_constant_per_s": {"rev-vdW-DF2": [7.7, 8.5, 9.0], "r²SCAN+rVV10": [7.9, 8.7, 9.2], "optB88-vdW": [8.2, 8.9, 9.4], "RPBE": [8.2, 8.9, 9.4], "range": [0.5, 0.4, 0.4], "range_without_RPBE": [0.5, 0.4, 0.4]}}, "backward": {"rev-vdW-DF2_zero_point_change_to_the_top_eV": 0.01, "rev-vdW-DF2_prefactor_over_the_top_at_300_°C_per_s": "3.7e+11", "log10_rate_constant_per_s": {"rev-vdW-DF2": [7.8, 8.4, 8.9], "r²SCAN+rVV10": [7.0, 7.8, 8.4], "optB88-vdW": [7.7, 8.4, 8.8], "RPBE": [5.8, 6.8, 7.5], "range": [2.0, 1.6, 1.4], "range_without_RPBE": [0.8, 0.6, 0.5]}}}, "in_rev-vdW-DF2": {"apart": {"Hf(NH3)Cl3*": "Hf to 4 Hf and 1 N; Cl to 1 Hf (×3)", "Hf(NH3)Cl2*": "Hf to 4 Hf and 1 N; Cl to 1 Hf (×2)", "Cl*": "Cl to 1 Hf"}, "along_the_path": {"before": {"eV_against_the_top_on_the_structures_mesh": -0.41, "parting_Hf1–Cl3_Å": 2.59, "bonded": "Hf to 4 Hf and 1 N; Cl to 1 Hf (×3)"}, "top": {"eV_against_the_top_on_the_structures_mesh": 0.0, "parting_Hf1–Cl3_Å": 3.4, "bonded": "Hf to 4 Hf and 1 N; Cl to 1 Hf (×3)"}, "after": {"eV_against_the_top_on_the_structures_mesh": -0.39, "parting_Hf1–Cl3_Å": 4.82, "bonded": "Hf to 4 Hf and 1 N; Cl to 1 Hf (×3)"}}, "at_the_top": {"bonds_to_the_slab_Å": {"Hf1–N(s)": [2.13], "Hf1–Hf(s)": [3.1, 3.15, 3.15, 3.17], "Cl2–Hf(s)": [2.62], "Cl3–Hf(s)": [2.65], "Cl4–Hf(s)": [2.6]}, "own_bonds_Å": {"Hf1–Cl2": 2.5, "Hf1–Cl4": 2.51, "Hf1–N5": 2.39, "N5–H6": 1.03, "N5–H7": 1.02, "N5–H8": 1.02}, "bader_charge_e": -0.86, "bader_charges_e": {"Hf1": 1.31, "Cl2": -0.73, "Cl3": -0.77, "Cl4": -0.72, "N5": -1.1, "H6": 0.4, "H7": 0.37, "H8": 0.37}, "work_function_eV": {"clean": 2.87, "with_it": 2.83}, "d_band_centre_of_the_bonded_atoms_when_clean_eV": 1.44, "largest_move_of_a_slab_atom_Å": 0.21, "wavenumbers_cm-1": "53i 66 67 78 85 100 115 123 145 148 195 202 209 257 265 312 532 565 1168 1585 1604 3288 3408 3460", "structure_Å": "Hf1 0.00 0.00 2.12; Cl2 -2.18 1.13 2.59; Cl3 2.11 2.65 2.45; Cl4 2.21 -1.10 2.55; N5 0.34 0.54 4.43; H6 0.99 1.33 4.34; H7 -0.48 0.86 4.94; H8 0.81 -0.18 4.98; Hf(s) -2.03 1.09 -0.03; Hf(s) -1.02 -2.01 0.00; Hf(s) 1.08 2.14 0.06; Hf(s) 2.07 -0.97 -0.04; N(s) 0.02 0.07 -0.01"}}, "run_times": ["a search for a fragment's poses with the learned potential PET-MAD (88 atoms): 668 s on 16 vCPUs (AMD EPYC).", "a search for a step's saddles with the learned potential PET-MAD (88 atoms): 993 s on 16 vCPUs (AMD EPYC).", "rev-vdW-DF2 search for a saddle and its ends in our DFT code, with the learned potential PET-MAD choosing the steps (88 atoms): 531 s on 16 vCPUs (AMD EPYC).", "rev-vdW-DF2 relaxation of a slab in our DFT code (80 atoms): 41 s on 16 vCPUs (AMD EPYC).", "rev-vdW-DF2 single point on a slab in our DFT code, with a search for lower electronic states, 3 runs (80 to 88 atoms): 50 to 641 s each on 16 vCPUs (AMD EPYC, Intel Xeon).", "r²SCAN+rVV10 single point on a slab in our DFT code, with a search for lower electronic states, 2 runs (80 to 88 atoms): 185 to 217 s each on 16 vCPUs (AMD EPYC).", "optB88-vdW single point on a slab in our DFT code, with a search for lower electronic states, 2 runs (80 to 88 atoms): 68 to 69 s each on 16 vCPUs (AMD EPYC).", "RPBE single point on a slab in our DFT code, with a search for lower electronic states, 2 runs (80 to 88 atoms): 60 to 79 s each on 16 vCPUs (AMD EPYC).", "searches for saddles and their ends with a learned potential, and not DFT (88 atoms): 30 s on one shared H100.", "rev-vdW-DF2 force constants of an adsorbate by finite differences in our DFT code, 2 runs (88 atoms): 501 to 911 s each on 16 vCPUs (AMD EPYC, Intel Xeon)."]}